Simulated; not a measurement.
{"formula": "BiCuMgS3", "space_group": "P2_1/m", "property": "Bader charges", "method": {"name": "r²SCAN, with Bader's analysis of the density", "program": "our DFT code", "known_error": "In our tests on over 100 crystals, our DFT code's and VASP's mean charges of an element differed by 0.01 e in the median, and by about 0.3 e at most, in perchlorates, where our DFT code's match a calculation with all the electrons."}, "notes": ["Sites are numbered by element in the order of the structure's list, and are given only where an element's atoms differ by 0.05 e or more.", "A Bader charge is not an oxidation state: in a salt it's usually smaller, and in an alloy it also counts how the atoms share the space.", "Our own script averages the atoms' charges, and gives any maximum of the density on a bond between two like atoms of a non-metal or metalloid to those atoms.", "The values leave out spin–orbit coupling.", "The remaining notes are on the crystal's structure and ground state.", "The ground state's two gaps alone don't show whether spin–orbit coupling has inverted the bands.", "r²SCAN puts Cu's and Ag's filled d levels too high, so such a compound's gap is typically 0.6 to 1.1 eV too narrow, and can close.", "With spin–orbit coupling a gap in r²SCAN is usually too narrow, unless the bands are inverted, so it needn't be nearer the real one than the gap without."], "values": {"mean_charges_e": {"Bi": 1.41, "Cu": 0.43, "Mg": 1.7, "S": -1.18}, "charges_of_unlike_sites_e": {"S1": -1.17, "S2": -1.3, "S3": -1.07}, "mean_basin_volumes_Å3": {"Bi": 21.5, "Cu": 12.0, "Mg": 5.8, "S": 26.9}}, "structure": {"cell": {"a": 7.793, "b": 3.857, "c": 8.235, "beta": 103.99}, "sites": [["Bi", "2e", 0.1905, 0.25, 0.2154], ["Cu", "2e", 0.0888, 0.25, 0.566], ["Mg", "2e", 0.6665, 0.25, 0.1682], ["S", "2e", 0.0993, 0.25, 0.8631], ["S", "2e", 0.5734, 0.25, 0.8517], ["S", "2e", 0.766, 0.25, 0.4816]], "relaxed_in": "r²SCAN", "starting_structure": "a calculated one from the Alexandria database"}, "ground_state": {"method": "r²SCAN", "program": "our DFT code", "energy_above_hull_meV_per_atom": 78, "magnetic_order": "none"}, "run_times": {"this_property": ["Our DFT code, r²SCAN single point with Bader charges (12 atoms, 168 k-points): 28 s on 4 vCPUs (AMD EPYC)."]}}